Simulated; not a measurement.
{"formula": "BiScTeO6", "space_group": "P-31c", "property": "surface energy and band edges", "of": {"face": "(1 0 -1 0)", "termination": "Sc (out of ScTe), with 2 O at 0.21 Å, 2 O at 1.45 Å, Te (out of ScTe) at 1.55 Å and 2 O at 2.98 Å beneath it as cut"}, "method": {"name": "r²SCAN on a slab, with HSE06 for the band edges that are marked so", "program": "dft", "known_error": "In our tests on ten faces, ionisation energies were on average 0.4 eV off in HSE06 and 0.8 in r²SCAN, and up to 1.1 and 1.7 too low (MgO), and seven faces' affinities 0.3 and 0.4 eV off on average, and up to 0.9 and 1.2; the surface energy is untested."}, "notes": ["The cut isn't flat, but goes round some atoms.", "The cut breaks 7.6 Bi–O (2.39 Å) and 7.6 Sc–O (2.10 Å) bonds per nm², for the two new faces together.", "The slab is bare and stoichiometric. A learned potential (PET-OMat) chose its cut and starting positions, from which r²SCAN relaxed it, with its middle held. A reconstruction may have been missed.", "The remaining notes are on the crystal's structure and ground state.", "With spin–orbit coupling a gap in r²SCAN is usually too narrow, so it needn't be nearer the real one than the gap without."], "structure": {"cell": {"a": 5.357, "c": 9.79}, "sites": [["Bi", "2b", 0, 0, 0], ["Sc", "2c", "1/3", "2/3", 0.25], ["Te", "2d", "2/3", "1/3", 0.25], ["O", "12i", 0.0244, 0.3778, 0.6401]], "relaxed_in": "r²SCAN", "starting_structure": "a calculated one from the Alexandria database", "slab": {"atoms": 90, "thickness_A": 23.2, "surface_cell": {"a": 5.36, "b": 9.79, "gamma": 90.0}}}, "values": {"surface_energy_J_per_m2": 1.08, "ionisation_energy_eV": 5.66, "electron_affinity_eV": 3.03, "ionisation_energy_hse06_eV": 6.18, "electron_affinity_hse06_eV": 2.71, "gap_at_face_eV": 2.63, "tensile_surface_stress_averaged_over_directions_N_per_m": 0.5, "outer_atoms_move_out_from_slab_middle_A": {"Sc": -0.27}}, "ground_state": {"method": "r²SCAN", "program": "dft", "energy_above_hull_meV_per_atom": 24, "magnetic_order": "none"}, "notes_on_the_results": {"notes": ["The values leave out spin–orbit coupling, which takes the crystal's gap from 2.63 to 2.34 eV, and can move both band edges.", "The remaining notes are on the crystal's structure and ground state.", "Without spin–orbit coupling, a wide gap in r²SCAN of an oxide of Bi is typically within about 10% of the measured edge of absorption."]}, "run_times": {"this_property": ["The learned potential PET-OMat, first guess at the structure, which DFT may not use (18 atoms): 8 s on 4 vCPUs (Intel Xeon).", "The learned potential PET-OMat, screening and relaxations of candidate slabs, 3 runs (at most 128 atoms): from 2.4 min (1 face) to 13 min (14 faces) on 16 vCPUs (AMD EPYC), summing to 20 min.", "r²SCAN relaxation in a fixed cell, 6 runs (6 k-points, cell with vacuum): from 27 s (54 atoms, 7 steps) to 1.7 min (108 atoms, 8 steps) on 16 vCPUs (AMD EPYC), summing to 5.4 min.", "r²SCAN single point, 10 runs: from 9 s (36 atoms, 36 k-points) to 71 s (108 atoms, 12 k-points, cell with vacuum) on 16 vCPUs (AMD EPYC), summing to 4.8 min.", "r²SCAN single point, 2 runs (18 atoms): 13 s (64 k-points) and 18 s (72 k-points) on 4 vCPUs (AMD EPYC).", "r²SCAN single point with band energies, 3 runs (bands at 22 k-points, cell with vacuum): from 78 s (90 atoms, 12 k-points) to 2.2 min (108 atoms, 12 k-points) on 16 vCPUs (AMD EPYC), summing to 5.3 min.", "r²SCAN single point with band energies, 2 runs (18 atoms, 48 k-points, bands at 1 k-point): 7 to 9 s each on 4 vCPUs (AMD EPYC).", "HSE06 single point with band energies (18 atoms, 48 k-points, bands at 1 k-point): 21 s on 16 vCPUs (AMD EPYC).", "HSE06 single point, 3 runs (cell with vacuum): from 88 s (54 atoms, 6 k-points) to 2.9 min (72 atoms, 6 k-points) on 16 vCPUs (AMD EPYC), summing to 5.9 min.", "Together these used 11 vCPU-hours.", "These runs were for 3 cuts of its faces together."]}}